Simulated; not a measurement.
{"formula": "Fe2As", "space_group": "P4/nmm", "property": "relaxed structure and ground state", "method": {"name": "rVV10", "program": "VASP 6.6.1", "in_general": "The crystal is relaxed with density functional theory in VASP, a plane-wave PAW code, using rVV10, a nonlocal van der Waals functional, with spin. DFT starts from a learned potential's guess (PET-MAD or PET-OMat) where that lies near the starting structure, and from the starting structure too where the guess goes far. A few collinear magnetic orders are tried wherever a moment survives, and the relaxation keeps the starting symmetry unless such an order lowers it. All this is at 0 K, for perfectly ordered crystals, without zero-point energy, spin–orbit coupling or a Hubbard U. VASP gives the energies, forces and stresses, and our own optimiser moves the atoms and the cell, with the stress corrected for the finite cutoff.", "caveats": ["This functional's exchange is a GGA's, which makes a magnetic insulator's gap far too narrow, or closes it. In our test rev-vdW-DF2 gave NiCl₂ 1.0 eV, where HSE06 gave 4.2."]}, "notes": ["This functional's exchange is a GGA's, which makes a magnetic insulator's gap far too narrow, or closes it. In our test rev-vdW-DF2 gave NiCl₂ 1.0 eV, where HSE06 gave 4.2."], "structure": {"origin_choice": 2, "cell": {"a": 3.71, "c": 5.79}, "sites": [["Fe", "2a", 0.75, 0.25, 0], ["Fe", "2c", 0.25, 0.25, 0.3052], ["As", "2c", 0.25, 0.25, 0.7284]], "relaxed_in": "rVV10", "starting_structure": "a measured one from the Crystallography Open Database", "before_relaxation": {"space_group": "P4/nmm", "origin_choice": 2, "cell": {"a": 3.627, "c": 5.973}, "sites": [["Fe", "2a", 0.75, 0.25, 0], ["Fe", "2c", 0.25, 0.25, 0.33], ["As", "2c", 0.25, 0.25, 0.735]]}}, "values": {"volume_Å3_per_atom": 13.28, "density_g_per_cm3": 7.78, "formation_energy_eV_per_atom": 0.033, "band_gap_eV": 0.0, "magnetic_order": "ferromagnetic", "net_spin_moment_μB_per_formula_unit": 3.34, "largest_atomic_spin_moment_μB": 2.43}, "measured": ["Measured at an unlisted temperature: a = 3.627 Å and c = 5.973 Å (Arkiv foer Kemi, Mineralogi och Geologi, B 12, 1, 1935; COD 1011298). Cells that old were often given in kX units, and so may be 0.2% too short. The relaxed volume is 1.4% larger. In the measured cell, the relaxed fractional coordinates put every atom within 0.15 Å of its measured place. One Fe atom's 4 nearest Fe in the measured crystal lie at a mean of 2.68 Å, and in the relaxed one the same atoms lie at a mean of 2.56 Å. Either the calculation or the measurement may be at fault, since published coordinates are often much less sure than the cell."], "notes_on_the_results": {"notes": ["Relaxed Fe₂As: space group P4/nmm, 6 atoms in the primitive cell, 13.28 Å³ per atom, 7.78 g/cm³", "Neighbours: Fe1 has 4 As at 2.43 Å and 8 Fe (4 at 2.56 and 4 at 2.62 Å) [FeAs₄ tetrahedron, angles 99 to 115°]. Fe2 has 5 As (1 at 2.45 and 4 at 2.63 Å) and 4 Fe at 2.56 Å [1 more As at 3.34 Å]. As has 9 Fe (4 at 2.43, 1 at 2.45 and 4 at 2.63 Å).", "DFT ends in this structure both from the starting structure and from a learned potential's guess.", "Formation energy: 0.033 eV per atom, from ferromagnetic bcc Fe (space group Im-3m) and grey As (space group R-3m).", "Magnetism: undecided, since the lowest states are too close to rank with confidence. One has opposed spins and no net moment, and the results here are for another, which is ferromagnetic, with a net moment of 3.34 μB per formula unit (μ₀M = 0.977 T). The moments within atomic spheres, whose radii are about 0.4 of each atom's shortest bond and so grow with it, are Fe1 0.95, Fe2 2.43, As −0.04 μB.", "No state is clearly lower than this one, of those found from 19 collinear starts. On the structure relaxed from parallel spins, rougher runs with fewer k-points give the states these energies in meV per Fe, by the share of pairs that are opposed: parallel, 0; none of Fe1–Fe2 at 2.56 Å, all of Fe2–Fe2 at 3.46 Å and all of Fe1–Fe1 at 5.79 Å, +7.5; 1/4 of Fe1–Fe2 at 2.56 Å, half of Fe2–Fe2 at 3.46 Å and all of Fe1–Fe1 at 5.79 Å, +43. With each relaxed and with the full k-points, the best other state lies 3.3 meV per Fe higher. The list leaves out further states, from +44 up.", "Band gap (rVV10): none, so it is a metal. The density of states at the Fermi level, averaged over about 0.1 eV, is 0.88 per eV per atom. Its spin polarisation is 70%, in favour of the minority spin."]}, "run_times": {"this_calculation": ["VASP, rVV10 single point, 27 runs: from 37 s (6 atoms, 294 k-points, light settings) to 56 min (12 atoms, 144 k-points, spin-polarised, light settings) on 16 vCPUs, summing to 3.5 h.", "The learned potential PET-OMat, finite-difference Hessian to precondition DFT's relaxation, 7 runs: from 9 s (12 atoms) to 16 s (6 atoms) on 4 vCPUs, summing to 79 s.", "VASP, rVV10 relaxation, 7 runs (spin-polarised): from 5.0 min (6 atoms, 256 k-points, 4 steps) to 41 min (12 atoms, 128 k-points, 8 steps) on 16 vCPUs, summing to 2.9 h.", "VASP, rVV10 single point with band energies (6 atoms, 576 k-points, bands at 157 k-points, spin-polarised): 4.3 min on 16 vCPUs (AMD EPYC).", "Together these used 103 vCPU-hours."]}}